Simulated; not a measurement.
{"formula": "Cu6Zn2Sn", "space_group": "C2/m", "property": "Mössbauer parameters", "of": {"nucleus": "119Sn"}, "method": {"name": "r²SCAN", "program": "dft", "known_error": "In our tests its isomer shifts missed 27 measured ones by 0.12 mm/s on average, and its splittings were typically a quarter off, and too large for tin(II)."}, "notes": ["The parameters are for atoms at rest. Velocities are for the γ ray of 23.87 keV. The splitting has the sign of eQVzz, for the excited level's tabulated quadrupole moment Q of −132 mb (Stone, IAEA, INDC(NDS)-0833, 2021).", "The isomer shift is against CaSnO₃ or SnO₂, from the density at the nucleus by a straight line that is fitted to the measured shifts of 27 sites. How well it ranks similar crystals hasn't been tested.", "Spin–orbit coupling is left out, which can move the gradients at and beside Sn. In our tests it moved some heavy elements' by next to nothing, and Bi's in Bi₂Se₃ by over half.", "The remaining notes are on the crystal's structure and ground state.", "r²SCAN puts grey tin, the reference for Sn, about 0.1 eV per atom too far below white tin, the metal (against the real difference in Mehl et al., arXiv:2010.07168). So a metal's formation energy can be about 0.1 eV too high for each Sn atom, as our fit to measured intermetallics also finds, with a wide scatter. That changes its energy above the hull only where elemental Sn is a competing phase."], "values": {"sites": {"Sn": {"isomer_shift_mm_per_s": 1.7, "quadrupole_splitting_mm_per_s": 0.62, "Vzz_1e21_V_per_m2": -7.35, "asymmetry": 0.29, "Vzz_axis": "along a"}}}, "structure": {"cell": {"a": 8.143, "b": 3.769, "c": 8.065, "beta": 106.19}, "sites": [["Cu", "4i", 0.0036, 0, 0.345], ["Cu", "4i", 0.3355, 0, 0.1317], ["Cu", "4i", 0.3385, 0, 0.4469], ["Zn", "4i", 0.3207, 0, 0.7469], ["Sn", "2a", 0, 0, 0]], "relaxed_in": "r²SCAN", "starting_structure": "a calculated one from the Alexandria database"}, "ground_state": {"method": "r²SCAN", "program": "dft", "energy_above_hull_meV_per_atom": 79, "magnetic_order": "none"}, "notes_on_the_results": {"notes": ["By Löwdin's projections, Sn's valence shell holds 1.61 s and 3.67 p electrons, of which the p orbital along the axis of Vzz holds 1.27 electrons, and the two across it 1.20 each on average. These counts move charge from anions to cations, so they compare only between sites with like neighbours, and to about 0.03 electron. In our tests an imbalance of under 0.2 electron followed the gradient poorly. In a few test crystals an s electron was worth about +3.6 mm/s of shift, and a p electron −0.4."]}, "run_times": {"this_property": ["r²SCAN single point with electric field gradients, 2 runs (9 atoms): 38 s (1,600 k-points) and 64 s (3,630 k-points) on 16 vCPUs (AMD EPYC).", "r²SCAN single point (9 atoms, 768 k-points): 14 s on 16 vCPUs (AMD EPYC).", "Together these used 31 vCPU-minutes."]}}